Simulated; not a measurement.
{"formula": "Ba3CuFe2O9", "space_group": "P-3m1", "property": "relaxed structure and formation energy", "method": {"name": "r²SCAN+U (U = 2.5 eV on Fe)", "program": "dft", "known_error": "On oxides and halides with a U in our tests, it missed measured formation enthalpies by 0.03 eV per atom and volumes by 1% on average. Its competing phases and elements may have used any of our builds. Put on one zero, their energies agreed within 0.13 meV per atom in nine of ten, but about one magnetic run in fifty ended in another state."}, "notes": ["A learned potential took the relaxation's first steps, and DFT finished it. No distortion of lower symmetry was looked for, except any that an order of spins or orbitals brings, so the crystal may be unstable against one.", "The hull is built from a list of measured and predicted phases of these elements, in the same method. Most of those were relaxed by a learned potential and then loosely by DFT, which in a few left the potential's cell as it was.", "The energies of the metals with a U, and of O₂, F₂ and Cl₂, each have a shift that is fitted to measured formation enthalpies.", "The states at the Fermi level are averaged over about 0.1 eV.", "A label such as Ba1 counts that element's sites, in the structure's order.", "The formation energy is relative to bcc Ba, fcc Cu, Fe's fitted energy and O₂'s fitted energy.", "Our list of phases has no other structure of this formula, so none was compared.", "r²SCAN binds monovalent Cu in oxides too weakly against divalent Cu and the metal, by about 0.1 eV for each Cu atom in our test against measurement. So it makes Cu₂O unstable against CuO and Cu, though the real one is stable.", "r²SCAN+U can choose the wrong magnetic order, or give one to a crystal that really has none."], "caution": "Some of these results are doubtful; see the notes after them.", "values": {"formation_energy_eV_per_atom": -1.948, "energy_above_hull_meV_per_atom": 100, "band_gap_eV": 0.0, "states_at_fermi_level_per_eV_per_atom": 0.38, "unenhanced_sommerfeld_coefficient_mJ_per_K2_per_mol_of_atoms": 0.89, "density_g_per_cm3": 6.54, "volume_Å3_per_atom": 12.37, "magnetic_order": "antiferromagnetic", "kind_of_order_is_decided_in_this_method": true, "net_moment_μB_per_formula_unit": 0.0, "dimensions_of_bonding": 3, "is_polar": false, "nearest_neighbours_Å": {"Fe–O": 1.92, "Cu–O": 2.02, "Ba–O": 2.78}, "neighbours": {"Ba1": "12 O (6 at 2.78 and 6 at 2.80 Å) [BaO₁₂ cuboctahedron]", "Ba2": "12 O at 2.80 Å [BaO₁₂ cuboctahedron]", "Cu": "6 O at 2.02 Å [CuO₆ octahedron]", "Fe": "6 O (3 at 1.92 and 3 at 1.99 Å) [FeO₆ octahedron]", "O1": "2 Fe at 1.99 Å (180° apart) and 4 Ba at 2.80 Å", "O2": "1 Fe at 1.92 Å, 1 Cu at 2.02 Å (Fe–O–Cu 179°) and 4 Ba (1 at 2.78 and 3 at 2.80 Å)"}, "shortest_distances_of_other_pairs_Å": {"Ba–Fe": 3.39, "Ba–Cu": 3.42, "Cu–Fe": 3.94, "Ba–Ba": 3.95, "Fe–Fe": 3.98}, "lowest_mixture_of_other_formulas": [{"formula": "BaFeO3", "space_group": "R3m", "share_of_atoms": 0.667, "formation_energy_eV_per_atom": -2.208}, {"formula": "BaCu2O4", "space_group": "Cmmm", "share_of_atoms": 0.233, "formation_energy_eV_per_atom": -1.531, "structure_is_from": "our own calculations"}, {"formula": "BaO2", "space_group": "I4/mmm", "share_of_atoms": 0.1, "formation_energy_eV_per_atom": -2.186, "structure_is_from": "the Materials Project"}], "energy_above_that_mixture_meV_per_atom": 100}, "structure": {"cell": {"a": 5.596, "c": 6.843}, "sites": [["Ba", "1a", 0, 0, 0], ["Ba", "2d", "1/3", "2/3", 0.3344], ["Cu", "1b", 0, 0, 0.5], ["Fe", "2d", "1/3", "2/3", 0.8298], ["O", "3e", 0.5, 0, 0], ["O", "6i", 0.1693, 0.8307, 0.6719]], "relaxed_in": "r²SCAN+U (U = 2.5 eV on Fe)", "before_relaxation": {"source": "a calculated one from the Alexandria database", "space_group": "P-3m1", "cell": {"a": 5.707, "c": 6.987}, "sites": [["Ba", "1a", 0, 0, 0], ["Ba", "2d", "1/3", "2/3", 0.3369], ["Cu", "1b", 0, 0, 0.5], ["Fe", "2d", "1/3", "2/3", 0.8321], ["O", "3e", 0.5, 0, 0], ["O", "6i", 0.1685, 0.8315, 0.6706]]}}, "notes_on_the_results": {"notes": ["Through its 12 O, Ba1 shares faces with 6 Ba, 2 Cu and 6 Fe, and corners with 12 Ba. Through its 12 O, Ba2 shares faces with 6 Ba, 3 Cu and 5 Fe, and corners with 12 Ba. Through its 6 O, Cu shares faces with 8 Ba, and corners with 6 Fe. Through its 6 O, Fe shares faces with 8 Ba, and corners with 3 Cu and 3 Fe (Fe–O–Fe 180°).", "Occupations of the d shells' natural orbitals, out of 1 for each spin, with U = 2.5 eV on Fe: Fe, majority 1.00 × 3, 0.86 × 2 and minority 0.30 × 2, 0.18 × 3.", "The electrons with a U may settle in several states, and this is the lowest that a search found in this cell.", "The crystal comes out as a metal with its U, which suits insulators: a U favours moments, and an order of charges or orbitals that would open a gap can be missed."]}, "run_times": {"relaxation_and_ground_state": ["The learned potential PET-OMat, first guess at the structure, which DFT may not use (15 atoms): 9 s on 4 vCPUs (AMD EPYC).", "r²SCAN+U single point, 2 runs (15 atoms): 24 s (144 k-points, light settings) and 2.8 min (4×4×4 k-mesh, spin-polarised) on 4 vCPUs (AMD EPYC).", "r²SCAN+U single point, 4 runs (light settings): from 43 s (15 atoms, 144 k-points) to 2.9 min (30 atoms, 72 k-points, spin-polarised) on 16 vCPUs (AMD EPYC), summing to 7.8 min.", "r²SCAN+U search for the lowest filling of the orbitals, 2 runs (spin-polarised, light settings): 13 s (15 atoms, 18 k-points) and 15 s (30 atoms, 9 k-points) on 4 vCPUs (AMD EPYC).", "r²SCAN+U single point, 16 runs (spin-polarised): from 15 s (15 atoms, 4×4×4 k-mesh) to 75 s (30 atoms, 36 k-points, light settings) on 4 vCPUs (AMD EPYC), summing to 11 min.", "r²SCAN+U single point, 15 runs (spin-polarised): from 12 s (15 atoms, 240 k-points, light settings) to 55 s (60 atoms, 60 k-points, light settings) on 16 vCPUs (AMD EPYC), summing to 5.5 min.", "r²SCAN+U relaxation, 2 runs (spin-polarised): 26 s (15 atoms, 288 k-points, 5 steps) and 52 s (30 atoms, 144 k-points, 6 steps) on 16 vCPUs (AMD EPYC).", "r²SCAN+U single point with band energies (30 atoms, 243 k-points, bands at 69 k-points, spin-polarised): 54 s on 16 vCPUs (AMD EPYC).", "Together these used 5.1 vCPU-hours."]}}